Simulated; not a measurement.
{"property": "formation energy and charge levels of a defect in a 2D semiconductor or insulator", "host": "monolayer MoS₂ (2H)", "formula": "MoS2", "defect": "vanadium (V) on a site of Mo beside an adatom of H", "symbol": "V_Mo–H_ad", "series": ["Atoms on a site of Mo, beside an adatom of H, in monolayer MoS₂, with what is put in changing", "Monolayers with V on the site of a cation beside H as an adatom, with the host changing"], "method": "Plane-wave PAW DFT in our DFT code, on a free-standing monolayer that repeats only in its plane, with no symmetry and no vibrations. r²SCAN+rVV10 made 134 rough relaxations in a cell of 48 sites at one k-point, from different sites, remade bonds, random moves and net spins, and from the lowest neutral shapes among 120 relaxations in the learned potential PET-MAD and in another. r²SCAN+rVV10 relaxed the lowest few at each charge in the main cell of 108 sites at Γ, and HSE06, which has no dispersion here, relaxed the lowest few of those, and each charge's shape at the next. r²SCAN+rVV10 also tried HSE06's lowest. rev-vdW-DF2 relaxed only r²SCAN+rVV10's lowest, or failing that HSE06's. Each of these three functionals has its own lattice, which is held. Forces were brought under 0.025 eV/Å. The charges from −2 to +2 were tried. The screened hybrid is a single point on HSE06's structure. It is r²SCAN with a share of exact exchange that follows the sheet's calculated screening, from 6% at short range to 100% at long range. Spin–orbit coupling is only in the values that name it, which are single points with any moment along the normal. Each listed charge's lowest state in the main cell was tested by our DFT code's search for lower electronic states. A charged cell is corrected to a lone defect by our own form of the dielectric-slab correction (after Komsa and others, Phys. Rev. X 4, 031044), with r²SCAN+rVV10's static polarisabilities and the far atoms' potentials.", "lab_check_and_known_error": "This kind missed its lab check for levels, sites and ionisation energies, and passed it for the type of doping. The levels were measured by tunnelling in Mo and W dichalcogenides on substrates, while these sheets are free, and are themselves uncertain by 0.1 to 0.35 eV. With spin–orbit shifts added, HSE06's one-electron levels missed 21 measured depths by 0.30 eV on average (14% of the gap, against a mark of 10%), mostly by being shallower, and ordered 87% of clearly different pairs rightly. Its charge transition levels missed 12 by 0.29 eV (15%), the screened hybrid's by 0.27 (14%), and both ordered only 55% rightly. HSE06 had the measured type of doping in 24 of 26 cases, and the site, shape or spin in 10 of 14, some of them measured on thicker crystals, and two hosts' ionisation energies missed by 3% on average. Before doubtful measurements were set aside those were 25 of 29, 10 of 15 and, for three hosts, 6%. No formation energy was checked against a measurement. In r²SCAN+rVV10, and mostly in Mo and W dichalcogenides, a cell about twice as large moved formation energies and levels by 0.02 eV on average (under 1% of the mean energy or gap), though a shallow carrier's can move by 0.2. In that functional VASP repeated 49 formation energies to 0.02 eV on average (0.7% of their mean size), and 99 levels to under 0.01 eV (0.3% of the gap). In 59 cases from across this kind, a search with three times the starts found an HSE06 state that was over 0.1 eV lower (4% of a typical gap) at 10 of 195 charges, by up to 0.85 eV, though at none in a Mo or W dichalcogenide.", "definitions": "A defect counts as named while its guests stay near their sites and no other atom leaves its own by most of a bond. Other defects of the same atoms, such as swaps, weren't searched in full. Charge transition levels are thermodynamic, between the lowest shapes and spins found at each charge, and include the weakly screened energy of charging a sheet in vacuum. Of the band gaps, only the screened hybrid's and G₀W₀'s have that energy too, so a level just beyond another method's edge (a negative depth) can be inside a free sheet's gap. The screened hybrid's depths can be a few tenths of an eV too large, as its gap is mostly wider than G₀W₀'s and lacks spin–orbit coupling. A substrate or a dielectric would narrow the gap, and make donors and acceptors shallower. A carrier spreads over the cell if its mean weight on the outer half of the atoms is over 60% of that on all. A charge that is only such a carrier isn't counted, and a method that doesn't hold a charge has no value for its levels. A defect that is positive at mid-gap acts as a donor, and one that is negative as an acceptor, while a neutral one may still be a deep trap. There two charges are given where a level lies within 0.1 eV, and a neutral defect's spread carrier counts as given up. The screening length is 2π times the in-plane polarisability. One-electron levels are Kohn–Sham eigenvalues above that method's valence band, aligned by the far atoms with no charge correction. They're among the ten bands on either side of the last filled one, less those that spread over the cell. Without spin or spin–orbit coupling each holds two electrons. HSE06's solid reservoirs have r²SCAN+rVV10's cells, which are scaled to its own minimum unless they hold layers, chains or molecules. In a limit that is rich in one of the host's elements, the monolayer sets the other's, and no further compound is considered. A method in which the monolayer is unstable against its elements has no such limits. Heights count from the bent sheet, and nearest atoms are in Å from the defect's middle, with z along the normal. Moments are Hirshfeld's. A small v is a vacancy.", "notes": ["HSE06 suits metals poorly, so its formation energies that rest on metallic vanadium are less sure, though the levels don't rest on that. In HSE06, r²SCAN+rVV10 and rev-vdW-DF2 that metal has a cohesion of about 3.5, 4.9 and 5.6 eV an atom.", "V_Mo–H_ad(-1) is counted, in r²SCAN+rVV10 and the runs that start from it, with another shape. There: One V lies 0.12 Å sideways from a site of Mo, with 6 S at 2.34 (×3), 2.35 (×2) and 2.39 Å and 6 Mo at 3.08, 3.11, 3.15, 3.24, 3.31 and 3.39 Å. One H lies 1.19 Å beyond the sheet's outer plane of atoms, in line with a site of S along the normal, with 1 S at 1.35 Å. The V and the H are 3.39 Å apart.", "In HSE06 the level to the charge +2 lies well inside the valence band, and isn't listed.", "In HSE06 the level to the charge -2 lies well inside the conduction band, and isn't listed.", "In the screened hybrid the charge +1 is stable over less than 0.15 eV, which is within the method's error.", "In HSE06 the charge -1 is stable over less than 0.15 eV, which is within the method's error."], "host_values": {"lattice_constants_Å": {"HSE06": [3.15], "r²SCAN+rVV10": [3.172], "rev-vdW-DF2": [3.17]}, "bonds_in_HSE06_Å": {"Mo–S": [2.39]}, "band_gap_eV": {"HSE06": 2.22, "screened hybrid": 2.75, "r²SCAN+rVV10": 1.77, "rev-vdW-DF2": 1.73, "r²SCAN+rVV10 with spin–orbit coupling": 1.73, "G₀W₀ from r²SCAN, on HSE06's structure": 2.49}, "valence_band_from_the_vacuum_eV": {"HSE06": -6.38, "screened hybrid": -6.66, "r²SCAN+rVV10": -6.16, "rev-vdW-DF2": -6.16, "r²SCAN+rVV10 with spin–orbit coupling": -6.12}, "static_screening_length_in_r²SCAN+rVV10_Å": 42.2, "formation_energy_eV_per_formula_unit": {"HSE06": -2.92, "r²SCAN+rVV10": -2.78, "rev-vdW-DF2": -2.68}}, "formation_energy_when_neutral_eV": {"from non-magnetic bcc V, H₂ gas and bcc Mo": {"HSE06": 0.23, "r²SCAN+rVV10": 0.27, "rev-vdW-DF2": 0.39}, "on the two limits": "They are lower bounds, since a guest's own compounds with the host's elements may form first, which can raise them by several eV.", "Mo-rich, with V from non-magnetic bcc V and H from H₂ gas": {"HSE06": 0.23, "r²SCAN+rVV10": 0.27, "rev-vdW-DF2": 0.39}, "S-rich, with V from non-magnetic bcc V and H from H₂ gas": {"HSE06": -2.69, "r²SCAN+rVV10": -2.5, "rev-vdW-DF2": -2.28}}, "energy_to_part_it_into_its_two_neutral_defects_eV": {"HSE06": 1.65, "r²SCAN+rVV10": 1.52, "rev-vdW-DF2": 1.55}, "charge_with_the_Fermi_level_at_mid_gap": {"HSE06": "0", "screened hybrid": "0", "r²SCAN+rVV10": "0", "rev-vdW-DF2": "0"}, "charges_stable_within_the_gap": {"HSE06": [0, -1], "screened hybrid": [1, 0, -1]}, "charge_transition_levels": [{"transition": "(+1/0)", "from_the_vacuum_eV": {"HSE06": -6.53, "screened hybrid": -6.52, "r²SCAN+rVV10": -6.43, "r²SCAN+rVV10 with spin–orbit coupling": -6.42}, "above_the_valence_band_eV": {"HSE06": -0.15, "screened hybrid": 0.14, "r²SCAN+rVV10": -0.27, "r²SCAN+rVV10 with spin–orbit coupling": -0.3}, "below_the_conduction_band_eV": {"HSE06": 2.37, "screened hybrid": 2.61, "r²SCAN+rVV10": 2.04, "r²SCAN+rVV10 with spin–orbit coupling": 2.03}}, {"transition": "(0/-1)", "caution": "Some of these results are doubtful; see the notes after them.", "from_the_vacuum_eV": {"HSE06": -4.26, "screened hybrid": -4.12, "r²SCAN+rVV10": -4.11, "r²SCAN+rVV10 with spin–orbit coupling": -4.11}, "above_the_valence_band_eV": {"HSE06": 2.12, "screened hybrid": 2.54, "r²SCAN+rVV10": 2.05, "r²SCAN+rVV10 with spin–orbit coupling": 2.02}, "below_the_conduction_band_eV": {"HSE06": 0.1, "screened hybrid": 0.22, "r²SCAN+rVV10": -0.28, "r²SCAN+rVV10 with spin–orbit coupling": -0.29}, "notes_on_the_results": {"caution": ["At the charge -1, r²SCAN+rVV10 has another shape or spin than HSE06, and rev-vdW-DF2 starts from that."]}}], "agreement_of_the_methods": "HSE06, r²SCAN+rVV10 and rev-vdW-DF2 agree on the sign of the formation energy from the elements, and span 0.16 eV, or 41% of the largest. HSE06, screened hybrid, r²SCAN+rVV10 and rev-vdW-DF2 agree on its charge at mid-gap. From the vacuum, the 3 functionals' (+1/0) levels span 0.10 eV, or 5% of HSE06's gap. From the vacuum, the 3 functionals' (0/-1) levels span 0.15 eV, or 7% of HSE06's gap.", "states": [{"charge": 1, "method": "HSE06", "net_spin_μB": 1, "structure": "One V lies 0.11 Å sideways from a site of Mo, with 6 S at 2.30 (×2), 2.33 and 2.35 (×3) Å and 6 Mo at 3.06, 3.10 (×2), 3.22, 3.27 and 3.33 Å. One H lies 1.21 Å beyond the sheet's outer plane of atoms, in line with a site of S along the normal, with 1 S at 1.35 Å. The V and the H are 3.35 Å apart.", "largest_moments_μB": ["V 0.53", "Mo 0.23", "Mo 0.22", "Mo -0.07", "Mo -0.05"], "Bader_charges_e": ["V +1.45", "H +0.09"], "one_electron_levels_in_the_gap_eV": {"HSE06": ["1.84: up, empty, 47% on Mo, 31% on V, 21% on S", "0.46: down, empty, 54% on Mo, 33% on S, 12% on V"], "r²SCAN+rVV10 with spin–orbit coupling": ["0.06: empty", "1.57: empty"]}, "charge_correction_eV": 0.8, "nearest_atoms": ["V 0.84 0.45 0.02", "H -0.84 -0.45 2.77", "S -0.79 -0.45 1.42", "S -0.80 -0.44 -1.42", "S 2.30 -0.45 -1.52", "S 2.32 -0.45 1.55", "S 0.75 2.24 -1.50", "S 0.75 2.26 1.52", "Mo 3.90 0.45 0.01", "Mo 2.33 3.18 0.01", "Mo 2.30 -2.29 0.01", "Mo -0.83 3.20 0.00", "Mo -0.83 -2.36 0.02", "Mo -2.49 0.45 0.02", "S -2.42 2.28 1.55", "S -4.02 -0.48 1.57", "S -2.42 -3.22 1.57", "S 0.75 -3.23 1.57"]}, {"charge": 0, "method": "HSE06", "net_spin_μB": 0, "structure": "One V lies 0.08 Å sideways from a site of Mo, with 6 S at 2.30, 2.33 (×4) and 2.35 Å and 6 Mo at 3.09 (×2), 3.15 (×2) and 3.26 (×2) Å. One H lies 1.20 Å beyond the sheet's outer plane of atoms, in line with a site of S along the normal, with 1 S at 1.35 Å. The V and the H are 3.33 Å apart.", "Bader_charges_e": ["V +1.45", "H +0.07"], "one_electron_levels_in_the_gap_eV": {"HSE06": [], "r²SCAN+rVV10 with spin–orbit coupling": ["0.01 (×2): filled"]}, "nearest_atoms": ["V 0.82 0.48 0.02", "H -0.82 -0.48 2.76", "S -0.76 -0.44 1.41", "S -0.76 -0.44 -1.45", "S 0.77 2.22 -1.51", "S 2.31 -0.45 -1.51", "S 0.77 2.24 1.54", "S 2.33 -0.45 1.54", "Mo 3.92 0.44 0.01", "Mo 2.34 3.17 0.01", "Mo -0.82 3.16 0.01", "Mo 2.33 -2.29 0.01", "Mo -2.44 0.47 0.02", "Mo -0.81 -2.35 0.02", "S -2.40 -3.22 1.56", "S -3.99 -0.47 1.56", "S -2.40 2.28 1.56", "S 0.77 -3.22 1.57"], "next_states_found": [{"higher_by_eV": {"HSE06": 0.31}, "net_spin_μB": 0, "structure": "One V lies on a site of Mo, with 1 H at 1.87 Å, 6 S at 2.33 (×3), 2.36 (×2) and 2.56 Å and 6 Mo at 3.15 (×4) and 3.17 (×2) Å. One H lies 1.80 Å along the normal and 0.54 Å sideways from a site of Mo, with 1 S at 1.43 Å and 1 V at 1.87 Å. The V and the H are 1.86 Å apart."}]}, {"charge": -1, "method": "HSE06", "net_spin_μB": 1, "structure": "One V lies 0.13 Å along the normal and 0.11 Å sideways from a site of Mo, with 6 S at 2.29, 2.31 (×2), 2.37 (×2) and 2.98 Å and 6 Mo at 3.08 (×2), 3.17 (×2) and 3.28 (×2) Å. One H lies 1.93 Å along the normal and 0.76 Å sideways from a site of Mo, with 1 S at 1.36 Å. The V and the H are 2.25 Å apart.", "largest_moments_μB": ["V 1.11"], "Bader_charges_e": ["V +1.45", "H +0.04"], "one_electron_levels_in_the_gap_eV": {"HSE06": ["0.12: up, filled, 51% on Mo, 33% on S, 15% on V", "0.22: up, filled, 62% on Mo, 28% on S, 10% on V", "0.53: up, filled, 36% on V, 31% on Mo, 30% on S", "0.30 (×2): down, filled, 56% on Mo, 34% on S, 10% on V"], "r²SCAN+rVV10 with spin–orbit coupling": ["0.01 (×2): filled", "0.10: filled", "0.14: filled", "0.28: filled", "1.56: filled"]}, "charge_correction_eV": 0.76, "nearest_atoms": ["V -0.38 0.22 -0.10", "H 0.38 -0.22 1.97", "S 1.55 -0.90 1.88", "S 1.25 -0.73 -1.40", "S -0.27 2.00 -1.57", "S -1.87 -0.77 -1.57", "S -0.30 1.96 1.50", "S -1.85 -0.72 1.50", "Mo -1.86 2.91 -0.03", "Mo -3.45 0.16 -0.03", "Mo 2.89 0.17 0.10", "Mo 1.29 -2.60 0.10", "Mo 1.31 2.90 0.02", "Mo -1.85 -2.59 0.02", "S 2.87 2.01 1.60", "S -0.31 -3.50 1.60"], "next_states_found": [{"higher_by_eV": {"HSE06": 0.02}, "net_spin_μB": 1, "structure": "One V lies 0.18 Å sideways from a site of Mo, with 6 S at 2.30 (×2), 2.35 (×2), 2.37 and 2.39 Å and 6 Mo at 3.01, 3.08 (×2), 3.28, 3.31 and 3.45 Å. One H lies 1.17 Å beyond the sheet's outer plane of atoms, in line with a site of S along the normal, with 1 S at 1.35 Å. The V and the H are 3.40 Å apart."}, {"higher_by_eV": {"HSE06": 0.25}, "net_spin_μB": 1, "structure": "One V lies on a site of Mo, with 6 S at 2.33 Å and 6 Mo at 3.14 Å. One H lies 1.10 Å beyond the sheet's outer plane of atoms, leaning from its nearest atom, with 1 S at 1.38 Å. The V and the H are 3.65 Å apart."}]}], "lowest_neutral_shapes_of_the_search": [{"method": "r²SCAN+rVV10, roughly, in the small cell", "above_the_lowest_eV": 0.0, "net_spin_μB": 0, "structure": "One V lies 0.07 Å sideways from a site of Mo, with 6 S at 2.32, 2.34 (×4) and 2.37 Å and 6 Mo at 3.12 (×2), 3.17 (×2) and 3.28 (×2) Å. One H lies 1.21 Å beyond the sheet's outer plane of atoms, in line with a site of S along the normal, with 1 S at 1.35 Å. The V and the H are 3.35 Å apart."}, {"method": "r²SCAN+rVV10, roughly, in the small cell", "above_the_lowest_eV": 0.3, "net_spin_μB": 0, "structure": "One V lies on a site of Mo, with 1 H at 1.88 Å, 6 S at 2.33, 2.35 (×2), 2.38 (×2) and 2.57 Å and 6 Mo at 3.17 (×4) and 3.19 (×2) Å. One H lies 1.80 Å along the normal and 0.54 Å sideways from a site of Mo, with 1 S at 1.44 Å and 1 V at 1.88 Å. The V and the H are 1.87 Å apart."}, {"method": "r²SCAN+rVV10, roughly, in the small cell", "above_the_lowest_eV": 0.48, "net_spin_μB": 0, "structure": "One V lies on a site of Mo, with 6 S at 2.34 (×4), 2.36 and 2.39 Å and 6 Mo at 3.16 (×3), 3.18 (×2) and 3.23 Å. One H lies 0.34 Å beyond the sheet's outer plane of atoms, with 1 S at 1.42 Å and 1 Mo at 1.98 Å. The V and the H are 3.33 Å apart."}, {"method": "r²SCAN+rVV10, roughly, in the small cell", "above_the_lowest_eV": 1.32, "net_spin_μB": 2, "structure": "One V lies 0.18 Å along the normal and 0.15 Å sideways from a site of Mo, with 5 S at 2.29 (×2), 2.35 (×2) and 2.41 Å and 6 Mo at 3.06, 3.09, 3.14, 3.25, 3.32 and 3.38 Å. From it, that site's other neighbours are 1 S at 3.12 Å. One H lies 1.94 Å along the normal and 0.83 Å sideways from a site of Mo, with 1 S at 1.35 Å. The V and the H are 2.36 Å apart."}], "run_times": ["r²SCAN+rVV10 single point in our DFT code (48 atoms): 16 s on 4 vCPUs (AMD EPYC).", "r²SCAN+rVV10 rough relaxations of the search, up to eight in turn, in our DFT code, 20 runs (49 atoms): 247 to 1,483 s each on 4 vCPUs (AMD EPYC, Intel Xeon).", "relaxations with a learned potential, and not DFT (49 atoms): 9 s on one shared H100.", "relaxations with the learned potential PET-MAD, and not DFT (49 atoms): 163 s on 16 vCPUs (AMD EPYC).", "r²SCAN+rVV10 single point in our DFT code, 6 runs (108 to 109 atoms): 28 to 168 s each on 16 vCPUs (AMD EPYC, Intel Xeon).", "r²SCAN+rVV10 relaxation in our DFT code, 13 runs (109 atoms): 59 to 219 s each on 16 vCPUs (AMD EPYC, Intel Xeon).", "HSE06 single point in our DFT code (108 atoms): 13 s on one H200.", "HSE06 relaxation in our DFT code, 6 runs (109 atoms): 12 to 26 s each on one H200.", "HSE06 relaxation in our DFT code (109 atoms): 15 s on one H100.", "HSE06 relaxation in our DFT code, 6 runs (109 atoms): 172 to 1,358 s each on 16 vCPUs (AMD EPYC, Intel Xeon).", "HSE06 search for a lower electronic state in our DFT code, 4 runs (109 atoms): 50 to 126 s each on one H100.", "screened hybrid single point in our DFT code (108 atoms): 24 s on one H200.", "screened hybrid single point with a search for a lower electronic state in our DFT code, 2 runs (109 atoms): 47 to 109 s each on one H100.", "rev-vdW-DF2 single point in our DFT code (108 atoms): 30 s on 16 vCPUs (AMD EPYC).", "rev-vdW-DF2 relaxation with a search for a lower electronic state in our DFT code, 5 runs (109 atoms): 66 to 361 s each on 16 vCPUs (AMD EPYC, Intel Xeon).", "HSE06 search for a lower electronic state in our DFT code, 3 runs (109 atoms): 47 to 51 s each on one H200.", "r²SCAN+rVV10 search for a lower electronic state in our DFT code, 5 runs (109 atoms): 212 to 943 s each on 16 vCPUs (AMD EPYC, Intel Xeon).", "screened hybrid single point with a search for a lower electronic state in our DFT code, 3 runs (109 atoms): 40 to 105 s each on one H200.", "r²SCAN+rVV10 spin–orbit single point in our DFT code (108 atoms): 11 s on one H200.", "r²SCAN+rVV10 spin–orbit single point with a search for a lower electronic state in our DFT code, 3 runs (109 atoms): 20 to 31 s each on one H200.", "r²SCAN+rVV10 spin–orbit single point with a search for a lower electronic state in our DFT code (109 atoms): 19 s on one H100."]}